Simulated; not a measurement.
{"formula": "Ga3AlN4", "space_group": "P-43m", "property": "vacancy", "of": {"defect": "Al vacancy", "charge": 0}, "method": {"name": "r²SCAN supercell, relaxed in a fixed cell", "program": "dft", "known_error": "In 25 pure metals the vacancy's energy was 0.3 eV from the measured one on average and up to 1.1 eV off, and five vacancies other than O's in compounds with a gap were 0.2 to 1.1 eV too low; no alloy or metallic compound was checked, and of magnetic compounds only two oxides, whose O vacancies were 0.3 and 0.9 eV too high."}, "notes": ["It is in a supercell of 72 atoms that repeats every 10.0 Å.", "In the compound the chemical potential of Al is at most its element's, and wherever it is lower, the vacancy costs less by as much.", "Only the neutral defect was calculated, though in a crystal with a gap a charged one may cost less.", "The remaining notes are on the crystal's structure and ground state.", "The gap in r²SCAN is typically 20 to 30% too narrow, by our tests."], "caution": "Some of these results are doubtful; see the notes after them.", "structure": {"cell": {"a": 4.466}, "sites": [["Ga", "3c", 0, 0.5, 0.5], ["Al", "1a", 0, 0, 0], ["N", "4e", 0.2447, 0.2447, 0.2447]], "relaxed_in": "r²SCAN", "starting_structure": "a calculated one from the Open Quantum Materials Database"}, "values": {"formation_energy_with_its_atom_put_in_its_element_eV": 9.38, "the_same_with_no_atom_moved_eV": 10.13, "element_as": "fcc Al (space group Fm-3m)", "change_of_net_moment_muB": 3.0}, "ground_state": {"method": "r²SCAN", "program": "dft", "energy_above_hull_meV_per_atom": 12, "magnetic_order": "none"}, "notes_on_the_results": {"notes": ["Relaxing moves the nearest atoms: 4 N by 0.24 Å outwards.", "The crystal's gap in r²SCAN is 2.82 eV, and the vacancy leaves 1.0 electrons in it, about 0.3 eV above the valence band, and 3.0 empty states in it, about 1.3 eV above the valence band.", "Many real oxides, nitrides and halides trap a hole on one or two anions beside a cation's vacancy, and a functional without exact exchange tends to spread it. So such a vacancy's empty levels may lie much deeper in the gap, and nothing here shows that it is a shallow acceptor.", "A learned potential (PET-OMat) gave DFT its first guess, and found no other low minimum by pushing the atoms around this vacancy. Two further starting structures for DFT had a new bond between two of the vacancy's anions, or one anion moved into the empty site. Those gave no clearly lower form. Also relaxed: the same site from a starting structure with an anion in the empty site, 1.46 eV higher (its largest move is N's 2.01 Å, its shortest new contact is N–N at 1.47 Å and its highest filled level lies about 1.2 eV above the valence band); the same site from a starting structure with bonded anions, 2.23 eV higher (its largest move is N's 0.94 Å, its shortest new contact is N–N at 1.37 Å and its highest filled level lies about 1.1 eV above the valence band).", "The remaining notes are on the crystal's structure and ground state.", "Another structure of this formula, one from the Materials Project in space group Pm, lies 8 meV per atom below the crystal."]}, "run_times": {"this_property": ["The learned potential PET-OMat, relaxations of a supercell with a vacancy (71 atoms, 1 defect position): 27 s on 16 vCPUs (AMD EPYC).", "r²SCAN relaxation in a fixed cell, 7 runs (9 k-points): from 16 s (71 atoms, 4 steps) to 50 s (71 atoms, 7 steps) on 16 vCPUs (AMD EPYC), summing to 4.0 min.", "r²SCAN single point, 9 runs (71 atoms, spin-polarised): from 17 s to 39 s (both of those: 9 k-points) on 16 vCPUs (AMD EPYC), summing to 4.1 min.", "r²SCAN single point, 2 runs (8 atoms): 4 s (81 k-points) and 12 s (243 k-points) on 4 vCPUs.", "Together these used 2.3 vCPU-hours.", "Its runs, timed or not, include those on the perfect crystal, but not any shared ones behind its element's energy."]}}